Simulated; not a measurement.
{"material": "amorphous Al₇₉Hf₂₁ oxynitride with 46% N", "nominal_atomic_percent": {"Al": 34.28, "Hf": 9.11, "N": 26.04, "O": 30.57}, "how_its_cells_were_made": "The learned potential PET-MAD-S 1.6 cooled 6 melts of about 98 atoms (starting temperature 3800 to 4500 K) at 84 to 99 K/ps, with its pressure corrected to DFT's, to 45% of their starting temperature, and then to 300 K in a few ps. VASP, in r²SCAN+rVV10 without spin, then relaxed each glass's atoms and volume at 0 K. Springs kept the hot anions from pairing. So fast a quench leaves more disorder than a real glass has, and the composition may really crystallise or unmix.", "cell": "Number 1 of 6. One cell's values scatter about the glass's.", "atoms_in_the_cell": {"Al": 34, "Hf": 9, "N": 26, "O": 30}, "structure": {"method": "A learned potential's quench, last relaxed in r²SCAN+rVV10 by our DFT code.", "cubic_cell_side_angstrom": 10.404, "positions_angstrom": {"Al": [[4.87, 9.74, 0.08], [10.19, 8.79, 10.02], [9.22, 8.31, 4.47], [8.7, 6.3, 2.28], [3.22, 5.02, 9.33], [1.99, 7.91, 5.78], [8.9, 5.15, 4.52], [4.12, 6.83, 4.25], [6.17, 5.25, 9.6], [3.31, 4.97, 5.77], [9.14, 5.88, 9.62], [7.87, 0.31, 9.52], [9.32, 0.79, 3.64], [0.92, 3.5, 4.22], [1.29, 0.6, 5.39], [0.67, 4.71, 0.62], [8.66, 7.61, 7.55], [6.43, 8.47, 3.03], [2.99, 4.62, 2.17], [10.27, 1.26, 1.07], [6.99, 0.77, 1.61], [5.92, 2.14, 6.53], [1.08, 6.45, 3.43], [4.55, 1.87, 2.19], [4.99, 10.16, 4.21], [7.22, 8.01, 0.11], [3.6, 2.16, 4.87], [8.13, 3.06, 8.81], [5.36, 2.35, 9.74], [2.54, 7.33, 0.69], [2.14, 8.0, 8.37], [7.24, 4.9, 6.88], [2.67, 1.69, 0.51], [3.03, 2.68, 7.73]], "Hf": [[7.34, 9.77, 6.14], [5.06, 7.33, 7.72], [3.85, 10.23, 7.31], [0.73, 1.01, 8.59], [8.08, 3.3, 1.36], [9.32, 2.26, 6.21], [2.52, 9.59, 2.52], [6.05, 4.21, 3.74], [0.61, 5.27, 7.27]], "N": [[3.65, 8.77, 1.01], [3.47, 8.34, 6.79], [2.67, 4.5, 7.49], [2.34, 6.41, 4.76], [3.72, 0.88, 3.52], [7.2, 1.99, 10.01], [0.94, 7.21, 7.18], [2.43, 5.4, 0.59], [8.79, 7.74, 9.46], [1.52, 0.57, 1.39], [2.7, 1.44, 6.36], [2.17, 2.29, 9.28], [8.08, 4.66, 2.89], [5.13, 3.14, 5.21], [7.45, 3.08, 7.07], [0.31, 1.8, 4.35], [9.7, 6.67, 3.83], [5.48, 0.29, 5.94], [6.8, 9.76, 0.32], [4.49, 1.15, 0.45], [4.71, 8.41, 3.72], [6.2, 2.69, 2.28], [9.75, 0.16, 9.95], [7.84, 4.58, 9.92], [10.13, 4.21, 5.53], [8.69, 1.37, 2.03]], "O": [[1.25, 7.91, 9.97], [7.82, 0.27, 7.79], [1.76, 9.39, 4.79], [3.19, 2.96, 1.78], [6.91, 8.01, 7.23], [9.21, 8.61, 6.22], [7.45, 8.43, 4.44], [8.74, 5.81, 7.54], [1.2, 4.7, 2.8], [9.79, 9.55, 3.44], [4.79, 2.09, 8.02], [5.99, 6.97, 9.87], [5.92, 5.42, 7.87], [9.77, 2.62, 8.22], [0.29, 5.08, 9.23], [8.2, 0.97, 5.06], [4.8, 4.13, 9.86], [7.28, 5.24, 5.2], [4.71, 6.09, 5.77], [7.42, 7.46, 1.85], [9.78, 5.95, 0.96], [1.67, 7.63, 2.28], [3.43, 6.8, 8.99], [10.22, 3.12, 0.83], [4.91, 9.34, 8.74], [4.42, 5.34, 3.07], [6.32, 10.28, 2.96], [2.62, 3.65, 4.68], [0.1, 0.66, 6.72], [2.0, 9.83, 8.4]]}}, "density": {"method": "The volume that VASP's r²SCAN+rVV10 gave after the learned potential's quench.", "known_error": "It was 4% from the measured density (root mean square) in 45 oxide glasses and dense films.", "g_per_cm3": 4.97}, "thermal_conductivity": {"method": "Calculated by the harmonic theory of Allen and Feldman, in r²SCAN+rVV10 without spin, by our plane-wave PAW DFT code. That relaxed the cell's atoms again at its volume, to 0.003 eV/Å, and found its force constants by perturbation theory, at 500 eV and Γ. They were interpolated to 4×4×4 wavevectors, with the long-ranged forces of the Born charges. A mode's diffusivity sums its couplings to the others by the heat flux, and we gave that sum's delta function a Gaussian's standard deviation of 1.5 meV, which is four spacings of the lower half of the modes. The modes have Bose–Einstein statistics, and the structure is frozen at every temperature. Anharmonicity, the long free paths of sound waves, any electrons' heat and a film's interfaces are left out.", "known_error": "It usually reads low, and it failed its check on films. For about 55 bulk oxide glasses at room temperature, it gave a median 0.8 of the measured value, and 0.65 to 1.1 for eight in ten. About a quarter of those were measured as diffusivities, which we multiplied by our own heat capacities. For 19 oxide and nitride films the median was 0.8 too, but that range was 0.5 to 1.6, and it predicted the changes between one laboratory's films no better than assuming none. In–Zn and In–Ga–Zn oxides read 0.45 to 0.75, and no oxide of Hf or Zr could be checked. Other temperatures are nearly unchecked, and the cold values can be much lower still, as Si₃N₄'s was at 100 K.", "at_300_k_w_per_m_k": 1.02, "along_x_y_and_z_at_300_k_w_per_m_k": [1.01, 1.09, 0.98], "by_temperature_w_per_m_k": {"100 K": 0.385, "150 K": 0.611, "200 K": 0.789, "250 K": 0.924, "300 K": 1.02, "400 K": 1.16, "500 K": 1.23, "600 K": 1.28}}, "dielectric_response": {"method": "Perturbation theory in r²SCAN+rVV10 by our DFT code, on a shifted 2×2×2 mesh, with the ions' part from the harmonic modes at Γ. One soft mode can dominate that part in a cell.", "known_error": "These weren't themselves checked against measurements. In 356 oxide cells both constants were a median 2% above those of a method in VASP, whose static constant erred by about 25% against measured oxides. That one was 1.6 to 1.8 times too high for five of nine films with much La or Zr, and only 0.4 to 0.6 of the four highest measured constants, those of Nb₂O₅, SrTa₂O₆, LaLuO₃ and a bismuth borate.", "electronic_dielectric_constant": 4.07, "static_dielectric_constant": 13.3, "mean_born_charges_e": {"Al": 2.74, "Hf": 4.42, "N": -2.56, "O": -2.2}}, "run_times": ["r²SCAN+rVV10 relaxation, perturbation theory with a field and Allen–Feldman sums in our DFT code (99 atoms): 450 s on 16 vCPUs (AMD EPYC)."]}